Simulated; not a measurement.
{"formula": "HgZnTe2", "space_group": "Cm", "property": "Seebeck coefficient against doping and temperature", "of": {"carriers": "holes"}, "method": {"name": "Boltzmann equation at a constant relaxation time, on HSE06's bands with spin–orbit coupling, as our own script fitted them to its levels and r²SCAN's", "program": "The DFT code and BoltzTraP2 26.3.1", "known_error": "In our tests on 16 doped crystals with gaps under 1 eV in r²SCAN, it missed 66 measured coefficients by 20 μV/K in the median, and nine in ten by under 70."}, "notes": ["BoltzTraP2 interpolated the bands from 265 k-points that symmetry leaves distinct, and misses further points near the edges by about 1 meV.", "Each mass is that of one parabolic band with as many holes and the same conductivity or Seebeck coefficient. Those are of the holes alone, and count the undoped crystal's own among them.", "The values without an axis are for grains of all orientations side by side. In so low a symmetry the axes are the conductivity's principal ones, which are found anew at each doping and temperature.", "While one sign of carrier conducts, the coefficient depends on how the relaxation time changes with energy, and not on its length. The second set of values has scattering in proportion to the density of states, which in doped crystals missed measurements by more, nearly always falling short, and sometimes had the wrong sign.", "Doping only moves the Fermi level in the static crystal's bands, which is crude at 10²¹ per cm³. Phonon drag and polarons are left out, and whether the crystal can be so doped or so heated isn't calculated.", "The remaining notes are on the crystal's structure and ground state.", "The ground state's two gaps alone don't show whether spin–orbit coupling has inverted the bands.", "Without spin–orbit coupling, a narrow gap in r²SCAN+rVV10 of a compound of Sb, Te, Hg or Tl can be too wide as well as too narrow.", "With spin–orbit coupling a gap in r²SCAN+rVV10 is usually too narrow, unless the bands are inverted, so it needn't be nearer the real one than the gap without."], "caution": "Some of these results are doubtful; see the notes after them.", "structure": {"cell": {"a": 14.747, "b": 4.436, "c": 7.739, "beta": 99.67}, "sites": [["Hg", "2a", 0, 0, 0], ["Hg", "2a", 0.2449, 0, 0.7335], ["Zn", "2a", 0.4938, 0, 0.4837], ["Zn", "2a", 0.7486, 0, 0.2426], ["Te", "2a", 0.194, 0, 0.0683], ["Te", "2a", 0.4384, 0, 0.7892], ["Te", "2a", 0.6747, 0, 0.5302], ["Te", "2a", 0.9301, 0, 0.3169]], "relaxed_in": "r²SCAN+rVV10", "starting_structure": "a calculated one from the Alexandria database"}, "values": {"net_doping_per_cm3": [1e+18, 1e+19, 1e+20, 1e+21], "seebeck_coefficient_microvolt_per_K": {"300 K": [377, 206, 90, 28], "600 K": [515, 324, 160, 53], "900 K": [505, 392, 212, 75]}, "seebeck_coefficient_with_scattering_by_density_of_states_microvolt_per_K": {"300 K": [259, 102, 45, 9], "600 K": [398, 216, 90, 18], "900 K": [-169, 275, 132, 29]}, "seebeck_coefficient_by_axis_microvolt_per_K": {"best conducting": {"300 K": [351, 180, 82, 30], "600 K": [492, 302, 151, 57], "900 K": [506, 379, 206, 82]}, "second": {"300 K": [409, 228, 91, 26], "600 K": [527, 333, 160, 50], "900 K": [506, 394, 210, 72]}, "third": {"300 K": [414, 242, 102, 26], "600 K": [545, 351, 172, 50], "900 K": [501, 409, 222, 69]}}, "conductivity_over_relaxation_time_1e18_per_ohm_m_s": {"300 K": [0.078, 0.69, 5.6, 46], "600 K": [0.061, 0.6, 5.4, 45], "900 K": [0.06, 0.55, 5.2, 44]}, "conductivity_over_relaxation_time_by_axis_1e18_per_ohm_m_s": {"best conducting": {"300 K": [0.13, 1.1, 6.7, 54], "600 K": [0.084, 0.8, 6.5, 53], "900 K": [0.074, 0.68, 6.2, 52]}, "second": {"300 K": [0.061, 0.6, 5.5, 45], "600 K": [0.056, 0.56, 5.3, 43], "900 K": [0.057, 0.52, 5.0, 41]}, "third": {"300 K": [0.042, 0.4, 4.5, 41], "600 K": [0.043, 0.43, 4.5, 40], "900 K": [0.048, 0.44, 4.4, 38]}}, "undoped_seebeck_coefficient_microvolt_per_K": {"600 K": -441, "900 K": -291}, "undoped_seebeck_coefficient_with_scattering_by_density_of_states_microvolt_per_K": {"600 K": -613, "900 K": -406}, "undoped_seebeck_coefficient_by_axis_microvolt_per_K": {"best conducting": {"600 K": -376, "900 K": -256}, "second": {"600 K": -476, "900 K": -312}, "third": {"600 K": -479, "900 K": -308}}, "undoped_conductivity_over_relaxation_time_1e18_per_ohm_m_s": {"600 K": 0.0021, "900 K": 0.041}, "undoped_conductivity_over_relaxation_time_by_axis_1e18_per_ohm_m_s": {"best conducting": {"600 K": 0.0022, "900 K": 0.043}, "second": {"600 K": 0.002, "900 K": 0.04}, "third": {"600 K": 0.0019, "900 K": 0.038}}, "undoped_carriers_of_each_sign_per_cm3": {"600 K": 5100000000000000.0, "900 K": 1.1e+17}, "fermi_level_below_the_valence_band_top_eV": {"300 K": [-0.04, 0.03, 0.14, 0.46], "600 K": [-0.16, -0.04, 0.12, 0.45], "900 K": [-0.31, -0.13, 0.08, 0.44]}, "conductivity_mass_in_electron_masses": {"300 K": [0.36, 0.41, 0.51, 0.61], "600 K": [0.46, 0.47, 0.52, 0.62], "900 K": [0.51, 0.52, 0.54, 0.64]}, "seebeck_mass_in_electron_masses": {"300 K": [0.4, 0.47, 0.69, 0.92], "600 K": [0.59, 0.61, 0.72, 0.89], "900 K": [0.7, 0.71, 0.76, 0.86]}, "highest_power_factor_over_relaxation_time_1e10_W_per_m_K2_s": {"300 K": 4.5, "600 K": 15, "900 K": 29}, "doping_at_that_power_factor_per_cm3": {"300 K": 1e+20, "600 K": 3e+20, "900 K": 4e+20}, "seebeck_coefficient_at_that_power_factor_microvolt_per_K": {"300 K": 87, "600 K": 98, "900 K": 121}, "with_a_coefficient_of_at_least_100_microvolt_per_K": {"highest_power_factor_over_relaxation_time_1e10_W_per_m_K2_s": {"300 K": 4.5, "600 K": 15}, "doping_at_that_power_factor_per_cm3": {"300 K": 8e+19, "600 K": 3e+20}, "seebeck_coefficient_at_that_power_factor_microvolt_per_K": {"300 K": 102, "600 K": 102}}, "gap_of_these_bands_eV": 0.72}, "ground_state": {"method": "r²SCAN+rVV10", "program": "dft", "energy_above_hull_meV_per_atom": 8, "magnetic_order": "none"}, "notes_on_the_results": {"notes": ["The bands are r²SCAN's, corrected by a fit to HSE06's own levels at 37 k-points. Near the edges the fit misses a point that is left out of it by about 3 meV, on average.", "The bands have a gap of 0.72 eV, against a gap of 0.31 eV in r²SCAN with spin–orbit coupling. HSE06 was made self-consistent on a thin k-mesh, which can widen a narrow gap by about 0.05 eV.", "Within 0.3 eV of their top, the valence bands have maxima at Γ (one valley) and at Γ (one valley, in one spin–orbit branch, 0.09 eV lower). Where the coupling parts the spins, a valley that is named for a point may lie beside it.", "The undoped crystal's own electrons and holes change the coefficient by 10 μV/K or more up to 10¹⁸ per cm³ at 900 K, and the second set's often at heavier doping and lower temperature too. Those values hang on the gap, and on giving electrons and holes the same relaxation time.", "The undoped values hang on the gap, and the coefficient above all on the assumption that electrons and holes have the same relaxation time. At 600 K they hold only for a perfect crystal, since a real one's defects can outnumber so few carriers. At 300 K the gap is too wide for the sums to give them.", "The highest power factor is sought among the dopings of 10¹⁷ to 10²¹ per cm³ that give the coefficient the carriers' own sign, and leave the Fermi level within 0.5 eV of the gap. At 300 and 600 K its coefficient is under 100 μV/K in size, so the carriers' own conduction of heat would leave a poor thermoelectric."]}, "run_times": {"this_property": ["r²SCAN single point, 2 runs (8 atoms): 12 s (36 k-points) and 31 s (160 k-points) on 4 vCPUs (AMD EPYC).", "r²SCAN single point with band energies (8 atoms, 96 k-points, bands at 141 k-points): 16 s on 16 vCPUs (AMD EPYC).", "r²SCAN single point with band energies, 2 runs (8 atoms, 96 k-points): 24 s (bands at 5 k-points) and 25 s (bands at 11 k-points) on 4 vCPUs (AMD EPYC).", "r²SCAN+SOC single point with band energies, 8 runs (8 atoms, 80 k-points): from 24 s (bands at 7 k-points) to 60 s (bands at 83 k-points) on 16 vCPUs, summing to 5.2 min.", "Gaussian-process model of a hybrid's correction to the bands, 3 runs: 2 s each on 4 vCPUs (AMD EPYC), summing to 6 s.", "HSE06+SOC single point with band energies, 2 runs (8 atoms, 16 k-points, light settings): 3.6 min (bands at 18 k-points) and 6.1 min (bands at 12 k-points) on 16 vCPUs (Intel Xeon).", "BoltzTraP2, band interpolation and Boltzmann transport (8 atoms, 12 bands, 265 irreducible k-points): 21 s on 4 vCPUs (AMD EPYC).", "BoltzTraP2, band interpolation and search for valleys (8 atoms, 12 bands, 265 irreducible k-points): 15 s on 4 vCPUs (AMD EPYC).", "Together these used 4.2 vCPU-hours."]}}